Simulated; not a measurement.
{"formula": "TiNb3B4", "space_group": "Pmm2", "property": "surface energy and work function", "of": {"face": "(0 1 0)", "terminations": ["TiNbB2, with Nb2B2 at 1.64 Å beneath it as cut", "Nb2B2, with TiNbB2 at 1.64 Å beneath it as cut"]}, "method": {"name": "r²SCAN on a slab", "program": "dft", "known_error": "In our r²SCAN tests, work functions were 0.2 eV too low on average and up to 0.7 (37 faces of 16 crystals), and five elements' mean surface energies within 21% of measurement; compounds' are untested."}, "notes": ["The surface stress is rough: in our test on one face of a metal, it went from 0.8 to 1.9 N/m with the mesh and the thickness.", "The cut breaks 33.0 Nb–B (2.40 to 2.43 Å), 18.3 Nb–Nb (2.92 to 3.28 Å), 11.0 Ti–B (2.39 Å), 7.3 Ti–Nb (2.89 Å) and 3.7 Ti–Ti (3.28 Å) bonds per nm², for the two new faces together.", "The slab's two sides differ, so its energy and stress are their means, and any pair of numbers is in the order of the terminations.", "The slab is bare and stoichiometric. A learned potential (PET-OMat) chose its cut and starting positions, from which r²SCAN relaxed it, with its middle held. A reconstruction may have been missed, and no other thickness was tried."], "values": {"mean_surface_energy_J_per_m2": 3.92, "work_function_eV": [3.9, 3.95], "mean_tensile_surface_stress_averaged_over_directions_N_per_m": 1.9, "outer_atoms_move_out_from_slab_middle_A": [{"Ti": -0.06, "Nb": -0.09, "B": -0.14}, {"Nb": -0.08, "B": -0.15}]}, "structure": {"cell": {"a": 3.136, "b": 3.281, "c": 8.707}, "sites": [["Ti", "1a", 0, 0, 0], ["Nb", "1b", 0, 0.5, 0.5], ["Nb", "1c", 0.5, 0, 0.2881], ["Nb", "1d", 0.5, 0.5, 0.7937], ["B", "1a", 0, 0, 0.7055], ["B", "1b", 0, 0.5, 0.199], ["B", "1c", 0.5, 0, 0.5892], ["B", "1d", 0.5, 0.5, 0.085]], "relaxed_in": "r²SCAN", "starting_structure": "a guess, made by putting other elements into another crystal's structure, and relaxing or resizing it with learned potentials", "slab": {"atoms": 32, "thickness_A": 13.1, "surface_cell": {"a": 3.14, "b": 8.71, "gamma": 90.0}}}, "ground_state": {"method": "r²SCAN", "program": "dft", "energy_above_hull_meV_per_atom": 0, "magnetic_order": "none"}, "run_times": {"this_property": ["The learned potential PET-OMat, first guess at the structure, which DFT may not use (8 atoms): 11 s on 4 vCPUs (AMD EPYC).", "The learned potential PET-OMat, screening and relaxations of candidate slabs, 3 runs (at most 112 atoms): from 21 s (1 face) to 2.4 min (13 faces) on 16 vCPUs, summing to 3.5 min.", "r²SCAN relaxation in a fixed cell, 3 runs (cell with vacuum): from 26 s (16 atoms, 132 k-points, 4 steps) to 83 s (32 atoms, 60 k-points, 6 steps) on 16 vCPUs (Intel Xeon), summing to 2.8 min.", "r²SCAN single point, 6 runs: from 15 s (8 atoms, 2,520 k-points) to 74 s (32 atoms, 126 k-points, cell with vacuum) on 16 vCPUs (Intel Xeon), summing to 3.8 min.", "Together these used 2.7 vCPU-hours.", "These runs were for 3 cuts of its faces together."]}}